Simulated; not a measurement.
{"formula": "FeV2S4", "space_group": "P1", "property": "effective masses", "method": {"name": "r²SCAN without spin–orbit coupling or phonons, as the bare bands' conductivity masses, averaged over each edge's carriers at 300 K", "program": "The DFT code and BoltzTraP2 26.3.1"}, "notes": ["A carrier's mass is the harmonic mean over directions.", "The distance to the next band is the least at one k-point, among the states within 0.1 eV of the edge.", "A density-of-states mass is that of one band with both spins which would hold as many carriers.", "The moments are held in their order, which a real crystal may have lost at 300 K. Another order, even of nearly the same energy, can halve or double a heavy mass.", "Coordinates of k are in the reciprocal axes of the conventional cell.", "The remaining notes are on the crystal's structure and ground state.", "r²SCAN's large moments can open a gap in a chalcogenide or pnictide of Fe, Co or Ni that is really a metal, as FeSe is, though a real gap may also be over twice as wide.", "r²SCAN can choose the wrong magnetic order, or give one to a crystal that really has none."], "caution": "Some of these results are doubtful; see the notes after them.", "values": {"electron_mass_mₑ": 3.4, "electron_masses_by_direction_mₑ": {"at 23° from b": 1.7, "at 11° from [1−11]": 5.0, "at 21° from the normal to the bc plane": 11}, "electron_density_of_states_mass_mₑ": 2.4, "effective_density_of_conduction_states_at_300_K_per_cm3": 9.1e+19, "conduction_bottom_at": "zone-boundary point k = (0.5, 0.5, 0)", "distance_to_the_next_conduction_band_of_its_spin_eV": 0.01, "distance_to_the_conduction_bottom_of_the_other_spin_eV": 0.1, "hole_mass_mₑ": 2.1, "hole_masses_by_direction_mₑ": {"along b": 0.85, "at 3° from the normal to the bc plane": 6.9, "at 3° from the normal to the ab plane": 14}, "hole_density_of_states_mass_mₑ": 3.3, "effective_density_of_valence_states_at_300_K_per_cm3": 1.5e+20, "valence_top_at": "near k = (0.29, 0.5, −0.15)", "distance_to_the_next_valence_band_of_its_spin_eV": 0.08, "distance_to_the_valence_top_of_the_other_spin_eV": 0.04}, "structure": {"cell": {"a": 6.503, "b": 6.695, "c": 11.966, "alpha": 88.64, "beta": 89.22, "gamma": 63.08}, "sites": [["Fe", "1a", 0, 0, 0], ["Fe", "1a", 0.0322, 0.4452, 0.2296], ["Fe", "1a", 0.2901, 0.1851, 0.4856], ["Fe", "1a", 0.5468, 0.9078, 0.7523], ["V", "1a", 0.0512, 0.8993, 0.4809], ["V", "1a", 0.2613, 0.7082, 0.2394], ["V", "1a", 0.301, 0.6516, 0.7245], ["V", "1a", 0.5123, 0.4619, 0.4904], ["V", "1a", 0.5495, 0.3925, 0.9745], ["V", "1a", 0.7637, 0.2236, 0.7411], ["V", "1a", 0.778, 0.6958, 0.9752], ["V", "1a", 0.8072, 0.1379, 0.2267], ["S", "1a", 0.1452, 0.5508, 0.5671], ["S", "1a", 0.1579, 0.0425, 0.6508], ["S", "1a", 0.16, 0.5658, 0.0656], ["S", "1a", 0.1705, 0.0585, 0.155], ["S", "1a", 0.4021, 0.3, 0.8158], ["S", "1a", 0.3951, 0.7887, 0.9026], ["S", "1a", 0.4144, 0.3198, 0.3174], ["S", "1a", 0.4144, 0.8109, 0.3994], ["S", "1a", 0.6522, 0.537, 0.1455], ["S", "1a", 0.6486, 0.0485, 0.0672], ["S", "1a", 0.6635, 0.0751, 0.5711], ["S", "1a", 0.6655, 0.5684, 0.6483], ["S", "1a", 0.897, 0.7982, 0.3184], ["S", "1a", 0.9043, 0.2882, 0.3981], ["S", "1a", 0.917, 0.8285, 0.8167], ["S", "1a", 0.9087, 0.3273, 0.8974]], "relaxed_in": "r²SCAN", "starting_structure": "a calculated one from the Alexandria database"}, "ground_state": {"method": "r²SCAN", "program": "dft", "energy_above_hull_meV_per_atom": 22, "magnetic_order": "ferrimagnetic"}, "notes_on_the_results": {"notes": ["HSE06 puts the valence top at zone-boundary point k = (0, 0.5, 0), so the holes' masses may differ from these.", "The gap of these bands, 0.12 eV, is well under HSE06's, 1.21, but HSE06 can overstate the gaps of such compounds, so either may be the nearer.", "The real crystal may be a metal, without these band edges.", "The remaining notes are on the crystal's structure and ground state.", "The crystal's relaxation moved far from the starting structure."], "on_the_method": {"known_error": "We have no test on magnets or on bands as narrow as its electrons', whose masses depend strongly on the functional, and whose real carriers often hop as small polarons."}}, "run_times": {"this_property": ["r²SCAN single point with band energies, 6 runs (28 atoms, 96 k-points, spin-polarised): from 98 s (bands at 62 k-points) to 6.0 min (bands at 320 k-points) on 16 vCPUs, summing to 20 min.", "BoltzTraP2, band interpolation and Boltzmann transport (28 atoms, 19 bands, 587 irreducible k-points): 10 s on 4 vCPUs (AMD EPYC).", "Together these used 5.4 vCPU-hours."]}}